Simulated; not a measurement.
{"formula": "CaYAu2Ga4", "space_group": "Amm2", "property": "surface energy and work function", "of": {"face": "(0 0 1)", "terminations": ["Au, with 2 Ga at 0.80 Å and Ca at 1.14 Å beneath it as cut", "Au, with 2 Ga at 0.82 Å and Y at 1.13 Å beneath it as cut"]}, "method": {"name": "r²SCAN on a slab", "program": "dft", "known_error": "In our r²SCAN tests, work functions were 0.2 eV too low on average and up to 0.7 (37 faces of 16 crystals), and five elements' mean surface energies within 21% of measurement; compounds' are untested."}, "notes": ["The surface stress is rough: in our test on one face of a metal, it went from 0.8 to 1.9 N/m with the mesh and the thickness.", "The slab's two sides differ, so its energy and stress are their means, and any pair of numbers is in the order of the terminations.", "The slab is bare and stoichiometric. A learned potential (PET-OMat) chose its cut and starting positions, from which r²SCAN relaxed it, with its middle held. A reconstruction may have been missed, and no other thickness was tried.", "The values leave out spin–orbit coupling."], "values": {"mean_surface_energy_J_per_m2": 0.97, "work_function_eV": [4.26, 4.39], "mean_tensile_surface_stress_averaged_over_directions_N_per_m": 1.0, "outer_atoms_move_out_from_slab_middle_A": [{"Au": -0.3}, {"Au": -0.32}]}, "structure": {"cell": {"a": 6.649, "b": 4.491, "c": 10.291}, "sites": [["Ca", "2a", 0, 0, 0], ["Y", "2b", 0.5, 0, 0.1822], ["Au", "2a", 0, 0, 0.2925], ["Au", "2b", 0.5, 0, 0.8894], ["Ga", "4c", 0.1972, 0, 0.7125], ["Ga", "4c", 0.3039, 0, 0.4674]], "relaxed_in": "r²SCAN", "starting_structure": "a calculated one from the Open Quantum Materials Database", "slab": {"atoms": 24, "thickness_A": 15.4, "surface_cell": {"a": 4.49, "b": 6.65, "gamma": 90.0}}}, "ground_state": {"method": "r²SCAN", "program": "dft", "energy_above_hull_meV_per_atom": 11, "magnetic_order": "none"}, "notes_on_the_results": {"notes": ["The cut breaks 13.4 Au–Ga (2.71 Å), 6.7 Ca–Au (3.10 Å), 6.7 Ca–Ga (3.24 Å), 6.7 Y–Au (3.10 Å) and 6.7 Y–Ga (3.21 Å) bonds per nm², for the two new faces together.", "Another cut of this face gives 1.01 J/m², as the mean of its two sides."]}, "run_times": {"this_property": ["The learned potential PET-OMat, first guess at the structure, which DFT may not use (8 atoms): 9 s on 4 vCPUs (AMD EPYC).", "The learned potential PET-OMat, screening and relaxations of candidate slabs, 3 runs (at most 112 atoms): from 40 s (1 face) to 3.1 min (13 faces) on 16 vCPUs (AMD EPYC), summing to 4.7 min.", "r²SCAN relaxation in a fixed cell, 6 runs (cell with vacuum): from 67 s (16 atoms, 81 k-points, 5 steps) to 2.5 min (32 atoms, 35 k-points, 6 steps) on 16 vCPUs, summing to 8.8 min.", "r²SCAN single point, 11 runs: from 27 s (8 atoms, 1,690 k-points) to 3.1 min (48 atoms, 50 k-points, cell with vacuum) on 16 vCPUs (Intel Xeon), summing to 15 min.", "Together these used 7.7 vCPU-hours.", "These runs were for 6 cuts of its faces together."]}}